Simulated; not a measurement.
{"formula": "YNiC2", "space_group": "Amm2", "property": "sound speeds, the Debye temperature, and rough estimates of the thermal conductivity", "method": {"name": "Christoffel's equation for sound, starting from the crystal as relaxed in rVV10", "program": "VASP 6.6.1", "run_in": "rVV10", "by_quantity": ["Debye temperature, longitudinal speed of sound, transverse speed of sound: rVV10, from the elastic constants"], "in_general": "The elastic constants, from strained cells in the ground state's own method, give the speeds and the Debye temperature. Cahill's model gives the conductivity of a glass, and Slack's formula a rough one for the crystal, with no scattering calculated and the anharmonicity guessed from Poisson's ratio. In our test on 51 measured crystals, with r²SCAN's elastic constants, Slack's was typically off by a factor of 2.6, either way. The ground state's own program gives the stresses. Our own scripts fit the elastic constants to them, and apply the published formulas."}, "structure": {"cell": {"a": 3.628, "b": 4.532, "c": 6.068}, "sites": [["Y", "2a", 0, 0, 0], ["Ni", "2b", 0.5, 0, 0.3872], ["C", "4e", 0.5, 0.1507, 0.6988]], "relaxed_in": "rVV10", "starting_structure": "a calculated one from the Materials Project"}, "values": {"longitudinal_sound_speed_of_a_polycrystal_in_km/s": 6.9, "shear_sound_speed_of_a_polycrystal_in_km/s": 4.0, "Debye_mean_of_the_sound_speeds_in_km/s": 4.4, "highest_sound_speed_in_any_direction_in_km/s": 7.99, "lowest_sound_speed_in_any_direction_in_km/s": 3.64, "acoustic_impedance_of_a_polycrystal_in_MRayl": 39.4, "Debye_temperature_from_the_elastic_constants_in_K": 565, "least_lattice_thermal_conductivity_at_300_K_by_Cahill's_model_in_W/(m_K)": 1.25, "lattice_thermal_conductivity_at_300_K_by_Slack's_formula_in_W/(m_K)": null}, "notes_on_the_results": {"notes": ["Sound, from the elastic constants by VASP's rVV10: in a polycrystal 6.90 km/s lengthwise and 4.00 in shear, from a bulk modulus of 150 GPa, a shear modulus of 91.2 GPa and a density of 5.71 g/cm³. Its acoustic impedance is 39.4 MRayl.", "The three waves' speeds in km/s are 5.92, 3.81 and 3.64 along a; 7.95, 4.52 and 3.64 along b; 7.21, 4.52 and 3.81 along c. Over all directions they range from 3.64 to 7.99.", "Debye temperature: 565 K, from a mean speed of 4.40 km/s, which is over the single crystal's directions and weights the slowest waves most.", "Cahill's model gives 1.25 W/(m K) at 300 K for the conductivity that its lattice would have as a glass, which is roughly the least that it could have.", "In rVV10 it is a metal, whose electrons carry and scatter heat, so Slack's estimate is left out."]}, "run_times": {"this_calculation": ["The learned potential PET-OMat, finite-difference Hessian to precondition DFT's relaxation, 6 runs (4 atoms): 10 to 18 s each on 4 vCPUs (Intel Xeon), summing to 82 s.", "VASP, rVV10 relaxation in a fixed cell for the elastic constants, 6 runs (4 atoms, 20×20×20 k-mesh): from 51 min (4 steps) to 71 min (5 steps) on 16 vCPUs, summing to 6.2 h.", "Together these used 99 vCPU-hours."]}}